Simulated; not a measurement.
{"formula": "MgGeSe3", "space_group": "P2_1/m", "property": "infrared spectrum", "method": {"name": "r²SCAN+rVV10, from the harmonic vibrations at Γ and the Born charges, with the response to a field in r²SCAN", "program": "dft", "known_error": "In our tests of r²SCAN on 200 measured infrared and Raman lines of 41 crystals, half of the frequencies were within 1.6% and nine in ten within 7%, soft ones worst, but no intensity was compared with a measurement."}, "notes": ["By symmetry, the optical modes are 10Ag + 5Bg, seen in Raman spectra alone; and 4Au + 8Bu, seen in infrared spectra alone.", "Only a few kinds of bond are examined in naming a mode's motion, so it may also stretch others.", "The lines are at their harmonic, transverse frequencies, and a negative one is imaginary. Stability away from Γ wasn't calculated. Intensities are areas, averaged over directions and for a mole of the formula as it's written. A relative one has the largest as 100, and is null where symmetry forbids the line. Brackets give the direction of the field that is absorbed. Only the main shares of the kinetic energy are given."], "caution": "Some of these results are doubtful; see the notes after them.", "values": {"infrared_active_lines": 12, "strongest_line_cm-1": 290, "its_intensity_km_per_mol": 276, "total_intensity_km_per_mol": 1302, "highest_polar_longitudinal_frequency_cm-1": 343, "lines": [{"frequency_cm-1": -19, "symmetry": "Bg", "relative_intensity": null, "raman_active": true, "kinetic_energy": "Se 83%"}, {"frequency_cm-1": 28, "symmetry": "Ag", "relative_intensity": null, "raman_active": true, "kinetic_energy": "Se 70%, Ge 21%"}, {"frequency_cm-1": 64, "symmetry": "Bg", "relative_intensity": null, "raman_active": true, "kinetic_energy": "Se 61%, Ge 38%"}, {"frequency_cm-1": 66, "symmetry": "Au (∥ b)", "relative_intensity": 1, "raman_active": false, "kinetic_energy": "Se 79%, Ge 19%"}, {"frequency_cm-1": 69, "symmetry": "Ag", "relative_intensity": null, "raman_active": true, "kinetic_energy": "Se 70%, Ge 28%"}, {"frequency_cm-1": 78, "symmetry": "Ag", "relative_intensity": null, "raman_active": true, "kinetic_energy": "Se 84%"}, {"frequency_cm-1": 86, "symmetry": "Bu (⊥ b)", "relative_intensity": 0, "raman_active": false, "kinetic_energy": "Se 78%, Ge 17%"}, {"frequency_cm-1": 90, "symmetry": "Au (∥ b)", "relative_intensity": 0, "raman_active": false, "kinetic_energy": "Se 87%"}, {"frequency_cm-1": 91, "symmetry": "Bg", "relative_intensity": null, "raman_active": true, "kinetic_energy": "Se 90%"}, {"frequency_cm-1": 98, "symmetry": "Ag", "relative_intensity": null, "raman_active": true, "kinetic_energy": "Se 89%"}, {"frequency_cm-1": 99, "symmetry": "Bu (⊥ b)", "relative_intensity": 1, "raman_active": false, "kinetic_energy": "Se 100%"}, {"frequency_cm-1": 132, "symmetry": "Ag", "relative_intensity": null, "raman_active": true, "kinetic_energy": "Se 57%, Mg 28%"}, {"frequency_cm-1": 146, "symmetry": "Bu (⊥ b)", "relative_intensity": 18, "raman_active": false, "kinetic_energy": "Se 81%, Ge 16%"}, {"frequency_cm-1": 171, "symmetry": "Ag", "relative_intensity": null, "raman_active": true, "kinetic_energy": "Mg 60%, Se 37%"}, {"frequency_cm-1": 190, "symmetry": "Bu (⊥ b)", "relative_intensity": 28, "raman_active": false, "kinetic_energy": "Mg 68%, Se 27%"}, {"frequency_cm-1": 204, "symmetry": "Au (∥ b)", "relative_intensity": 80, "raman_active": false, "kinetic_energy": "Ge 53%, Se 47%", "motion": "stretches Ge–Se"}, {"frequency_cm-1": 205, "symmetry": "Bu (⊥ b)", "relative_intensity": 48, "raman_active": false, "kinetic_energy": "Se 72%, Mg 27%"}, {"frequency_cm-1": 209, "symmetry": "Bg", "relative_intensity": null, "raman_active": true, "kinetic_energy": "Ge 51%, Se 49%", "motion": "stretches Ge–Se"}, {"frequency_cm-1": 217, "symmetry": "Ag", "relative_intensity": null, "raman_active": true, "kinetic_energy": "Se 95%"}, {"frequency_cm-1": 249, "symmetry": "Au (∥ b)", "relative_intensity": 90, "raman_active": false, "kinetic_energy": "Mg 84%, Se 16%"}, {"frequency_cm-1": 252, "symmetry": "Bg", "relative_intensity": null, "raman_active": true, "kinetic_energy": "Mg 83%, Se 17%"}, {"frequency_cm-1": 256, "symmetry": "Bu (⊥ b)", "relative_intensity": 75, "raman_active": false, "kinetic_energy": "Mg 41%, Se 37%, Ge 22%"}, {"frequency_cm-1": 260, "symmetry": "Ag", "relative_intensity": null, "raman_active": true, "kinetic_energy": "Mg 53%, Se 33%"}, {"frequency_cm-1": 290, "symmetry": "Bu (⊥ b)", "relative_intensity": 100, "raman_active": false, "kinetic_energy": "Ge 37%, Se 36%, Mg 27%", "motion": "stretches Ge–Se"}, {"frequency_cm-1": 300, "symmetry": "Ag", "relative_intensity": null, "raman_active": true, "kinetic_energy": "Ge 48%, Se 38%", "motion": "stretches Ge–Se"}, {"frequency_cm-1": 328, "symmetry": "Ag", "relative_intensity": null, "raman_active": true, "kinetic_energy": "Ge 55%, Se 28%, Mg 17%", "motion": "stretches Ge–Se"}, {"frequency_cm-1": 332, "symmetry": "Bu (⊥ b)", "relative_intensity": 29, "raman_active": false, "kinetic_energy": "Ge 60%, Se 26%", "motion": "stretches Ge–Se"}]}, "structure": {"cell": {"a": 6.377, "b": 3.78, "c": 10.915, "beta": 99.06}, "sites": [["Mg", "2e", 0.0984, 0.25, 0.1711], ["Ge", "2e", 0.3198, 0.25, 0.7376], ["Se", "2e", 0.1869, 0.25, 0.9267], ["Se", "2e", 0.6673, 0.25, 0.7076], ["Se", "2e", 0.8654, 0.25, 0.3724]], "relaxed_in": "r²SCAN+rVV10", "starting_structure": "a calculated one from the Alexandria database"}, "ground_state": {"method": "r²SCAN+rVV10", "program": "dft", "energy_above_hull_meV_per_atom": 92, "magnetic_order": "none"}, "notes_on_the_results": {"notes": ["The second strongest line, at 249 cm⁻¹, is 90% as strong as the strongest, so a small error could make them change places.", "The Born charges, as means over directions and each element's atoms, are 2.20 for Mg, 2.74 for Ge and −1.65 for Se. A line's dipole needn't follow from the mean Born charges, since their principal values run from 1.87 to 3.19 for Ge and from −2.83 to −0.68 for Se.", "The lowest vibration at Γ, at 19i cm⁻¹, is too near zero to tell whether the crystal would distort.", "The remaining notes are on the crystal's structure and ground state.", "At its size, the gap in r²SCAN+rVV10 is typically 20 to 40% too narrow, by our tests, and can be under half the real one."]}, "run_times": {"this_property": ["r²SCAN+rVV10 finite-difference Γ-point phonons with their ground state (10 atoms, 80 k-points): 82 s on 16 vCPUs (Intel Xeon).", "r²SCAN DFPT permittivity and Born charges with their ground state (10 atoms, 80 k-points, 180-point k-mesh for the density and further k-points of its own for the field's response): 73 s on 16 vCPUs (Intel Xeon).", "Together these used 41 vCPU-minutes."]}}